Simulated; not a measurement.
{"formula": "Na2CaBiH", "space_group": "P4/mmm", "property": "electric field gradients and quadrupole couplings", "method": {"name": "r²SCAN", "program": "dft", "known_error": "In our tests on 74 crystals, 83 quadrupole couplings of various elements lay typically 10% from the measured ones, and within 25% four times in five, though small ones can be far off."}, "notes": ["The gradients are for atoms at rest. Vzz is the tensor's principal value of largest size. A coupling is the size of eQVzz/h, for the isotope's tabulated quadrupole moment Q (Stone, IAEA, INDC(NDS)-0833, 2021, and for Bi arXiv:2503.19488). The gradients are calculated with harder PAW data than usual, which can change the gradients at elements other than Bi by about a tenth.", "Spin–orbit coupling is left out, which can move the gradients at and beside Bi. In our tests it moved some heavy elements' by next to nothing, and Bi's in Bi₂Se₃ by over half.", "Our tests had no ²H.", "The remaining notes are on the crystal's structure and ground state.", "Without spin–orbit coupling, the gap in r²SCAN of a compound of Pb, Bi or Po can be far wider than the real one, as it is in PbTe and Bi₂Te₃.", "With spin–orbit coupling a gap in r²SCAN is usually too narrow, so it needn't be nearer the real one than the gap without."], "caution": "Some of these results are doubtful; see the notes after them.", "structure": {"cell": {"a": 4.712, "c": 5.072}, "sites": [["Na", "2e", 0, 0.5, 0.5], ["Ca", "1a", 0, 0, 0], ["Bi", "1c", 0.5, 0.5, 0], ["H", "1b", 0, 0, 0.5]], "relaxed_in": "r²SCAN", "starting_structure": "a calculated one from the Alexandria database"}, "values": {"sites": {"Na": {"Vzz_1e21_V_per_m2": 0.163, "asymmetry": 0.92, "isotope": "23Na", "quadrupole_coupling_size_MHz": 0.409, "highest_NQR_line_MHz": 0.232}, "Ca": {"Vzz_1e21_V_per_m2": 1.93, "asymmetry": 0.0, "isotope": "43Ca", "quadrupole_coupling_size_MHz": 1.9, "highest_NQR_line_MHz": 0.408}, "Bi": {"Vzz_1e21_V_per_m2": 15.5, "asymmetry": 0.0, "Vzz_axis": "along c", "isotope": "209Bi", "quadrupole_coupling_size_MHz": 158, "highest_NQR_line_MHz": 26.4}, "H": {"Vzz_1e21_V_per_m2": 0.042, "asymmetry": 0.0, "isotope": "2H", "quadrupole_coupling_size_MHz": 0.0029, "highest_NQR_line_MHz": 0.0022}}}, "ground_state": {"method": "r²SCAN", "program": "dft", "energy_above_hull_meV_per_atom": 23, "magnetic_order": "none"}, "notes_on_the_results": {"notes": ["By Löwdin's projections, Bi's p orbital along the axis of Vzz holds 1.50 electrons, and the two across it 1.50 each on average. These counts move charge from anions to cations, so they compare only between sites with like neighbours, and to about 0.03 electron. In our tests an imbalance of under 0.2 electron followed the gradient poorly.", "Where the asymmetry is near 1, Vzz's sign and axis say little."]}, "run_times": {"this_property": ["r²SCAN single point with electric field gradients (5 atoms, 320 k-points, 800 eV cutoff): 16 s on 4 vCPUs (Intel Xeon).", "r²SCAN single point (5 atoms, 320 k-points): 3 s on 4 vCPUs (AMD EPYC).", "Together these used 76 vCPU-seconds."]}}